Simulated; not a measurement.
{"formula": "La3SiBr3", "space_group": "I4_132", "property": "optical response and colour of a metal", "method": {"name": "r²SCAN+rVV10", "program": "dft", "known_error": "In our tests on 21 metals, its reflectance near 633 nm missed the measured one by 4 percentage points in the median, but by 19 to 28 in copper, TiN and AuAl₂, and in an earlier test by 38 in VN."}, "notes": ["The spectrum is that of independent particles, without local fields or spin–orbit coupling. The free electrons' damping isn't calculated, but taken as 0.1 eV. The transitions between bands are smeared by 0.1 eV, and their lifetimes, which would smooth peaks and dips, are left out.", "A reflectance is a flat surface's at normal incidence, and the colour is that of its mirror reflection in daylight. They and ε are means over polarisations. The film is free-standing and has that mean ε, and the sunlight is AM1.5G. The sphere is far smaller than the wavelength, and a value for a range is a mean over photon energy. The dip is the lowest clear local minimum from 390 to 750 nm, and its place is only rough.", "r²SCAN+rVV10 misplaces the f levels of La, so the transitions from or to them are unreliable.", "The lowest plasmon is taken as the first energy at which ε₁ rises through zero with an ε₂ under 2, or under 5 if that zero is sharp. The strongest peak of energy loss can lie far higher. Over 8 eV ε₁ often grazes zero, so the plasmon can be many eV wide, and another zero could have counted. Its energy hasn't been tested against measurement."], "structure": {"cell": {"a": 12.17}, "sites": [["La", "24g", 0.125, 0.1163, 0.3663], ["Si", "8a", 0.125, 0.125, 0.125], ["Br", "24h", 0.125, 0.3821, 0.8679]], "relaxed_in": "r²SCAN+rVV10", "starting_structure": "a measured one from the Crystallography Open Database"}, "values": {"unscreened_plasma_energy_of_free_electrons_eV": 1.69, "lowest_plasmon_eV": 10.14, "interband_onset_eV": null, "reflectance_percent": {"450 nm": 22, "550 nm": 20, "633 nm": 17, "650 nm": 17}, "permittivity_at_633_nm": {"ε1": 3.1, "ε2": 3.3}, "dip_in_reflectance": {"wavelength_nm": 660, "reflectance_percent": 17}, "interband_ε2": {"0.5 eV": 34, "0.75 eV": 18, "1 eV": 11, "1.25 eV": 6.7, "1.5 eV": 4.2, "2 eV": 3.3, "3 eV": 4.9, "5 eV": 3.5}, "colour_CIELAB": {"L*": 51, "a*": -2, "b*": -5, "C*": 6}, "sunlight_absorbed_by_an_opaque_piece_percent": 68, "daylight_through_a_10_nm_film_percent": 67, "absorption_of_a_small_sphere_in_water_um2_per_um3": {"400 to 700 nm": 15, "700 to 1350 nm": 17}, "mean_interband_ε2_from_800_to_2500_nm": 14}, "ground_state": {"method": "r²SCAN+rVV10", "program": "dft", "energy_above_hull_meV_per_atom": 0, "magnetic_order": "none"}, "notes_on_the_results": {"notes": ["The mean ε₁ first rises through zero at 0.36 eV, but with an ε₂ of 39 that is too damped to count as a plasmon. The lowest zero that is sharp, or has little loss, is the plasmon at 10.14 eV.", "Up to 8 eV, the mean ε₂ of the transitions between bands has local peaks of 5.5 at 3.4 eV and 4.2 at 5.2 eV. It is already over 1 at 0.3 eV, the lowest energy that is looked at, so no onset is given. A clear window, in which it stays under 1 just above the plasmon, is looked for only where the plasmon lies under 5 eV.", "Between 0.5 and 5 eV, a small sphere of it in water absorbs with its most prominent peak at 1.38 eV, where its cross-section for each volume is 24 μm² per μm³ and ε is −1.2 + 5.0i. By 5 eV that cross-section has risen further, to 32. The sphere's plasmon needs ε₁ near −3.5 and a small ε₂."]}, "run_times": {"this_property": ["r²SCAN+rVV10 single point with independent-particle optics (28 atoms, 4×4×4 k-mesh, 502 bands, k·p interpolation between the k-points): 1.7 min on 16 vCPUs (AMD EPYC)."]}}